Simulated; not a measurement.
{"formula": "Ca3Pd2Au", "space_group": "P4/mmm", "property": "electric field gradients and quadrupole couplings", "method": {"name": "r²SCAN", "program": "dft", "known_error": "In our tests on 74 crystals, 83 quadrupole couplings of various elements lay typically 10% from the measured ones, and within 25% four times in five, though small ones can be far off."}, "notes": ["Spin–orbit coupling is left out, which can move the gradients at and beside Au. In our tests it moved some heavy elements' by next to nothing, and Bi's in Bi₂Se₃ by over half."], "caution": "Some of these results are doubtful; see the notes after them.", "structure": {"cell": {"a": 3.55, "c": 10.561}, "sites": [["Ca", "1a", 0, 0, 0], ["Ca", "2g", 0, 0, 0.3259], ["Pd", "2h", 0.5, 0.5, 0.1624], ["Au", "1d", 0.5, 0.5, 0.5]], "relaxed_in": "r²SCAN", "starting_structure": "a calculated one from the Alexandria database"}, "values": {"sites": null}, "ground_state": {"method": "r²SCAN", "program": "dft", "energy_above_hull_meV_per_atom": 25, "magnetic_order": "none"}, "notes_on_the_results": {"notes": ["The gradients are for atoms at rest. Vzz is the tensor's principal value of largest size, in 10²¹ V/m², and η its asymmetry. C_Q is the size of eQVzz/h, for ¹⁹⁷Au, which has spin 3/2 and Q = +547 mb (Stone, IAEA, INDC(NDS)-0833, 2021). A site's number counts its element's sites in the structure's order. None is given as a value, since a gradient at Au didn't settle.", "The gradient at Au didn't settle, since its Vzz of about −0.01 changes by 0.67 on a coarser mesh of k-points.", "Vzz at other sites: Ca1 +0.27, Ca2 −0.01, Pd +0.54.", "At another element's site that isn't called unsure, a coarser mesh of k-points may change the gradient by up to a quarter, or by 0.04 × 10²¹ V/m² where it is small."]}, "run_times": {"this_property": ["r²SCAN single point with electric field gradients (6 atoms, 2,890 k-points, 800 eV cutoff): 30 s on 16 vCPUs (AMD EPYC).", "r²SCAN single point with electric field gradients (6 atoms, 1,352 k-points, 800 eV cutoff): 53 s on 4 vCPUs (Intel Xeon).", "Together these used 12 vCPU-minutes."]}}